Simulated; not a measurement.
{"title": "Dissociative adsorption, on bare Re(0001): W(CO)₆ dissociates at its bond to CO", "sort": "dissociative adsorption", "process": "Steps of this sort occur in chemical vapour and atomic layer deposition. These molecules and this surface are one of many combinations that were calculated for comparison, and need not be a working process.", "equation": "W(CO)₆ → W(CO)₅* + CO*", "notation": "A star marks what is bound to the surface. CO is carbonyl.", "surface": "bare Re(0001)", "molecules": ["W(CO)₆, hexacarbonyltungsten"], "series": [{"series": "on several surfaces: W(CO)₆ dissociates at its bond to CO", "what_changes": "the surface", "here": "bare Re(0001)"}, {"series": "on bare Re(0001): WL₆ dissociates at its bond to L", "what_changes": "the ligand L", "here": "CO"}], "method": {"slab": "The slab was cut from the bulk crystal, with 4 atomic layers. The lowest 2 are held at the bulk's places. The cell has r²SCAN+rVV10's own lattice constants. For this record DFT relaxed all but the 32 held atoms of the slab's 64 (Re₆₄), in a periodic cell of 11.01 by 11.01 Å at 120° (1.05 nm²) that is 25 Å high.", "dft": "Plane-wave PAW DFT in our DFT code, with a cutoff of 540 eV (around which the plane waves fade out), a 3×3 mesh of k-points centred on Γ, Gaussian smearing of 0.2 eV and a dipole correction. Each gas is one molecule in a box, at the same cutoff. Structures were converged on r²SCAN+rVV10's own forces, to 0.03 eV/Å unless a doubt says otherwise, by our optimiser, in which a learned potential only chooses the next point. Each energy is then a single point with a search for lower electronic states, magnetic ones included. The values in rev-vdW-DF2 and RPBE are such single points on r²SCAN+rVV10's structures, and not those methods' own minima or saddles. RPBE has no dispersion term, so can put a state that dispersion binds, as it does a large adsorbed molecule, far too high.", "search": "Paths were searched with the potential PET-MAD (PET-MAD-S 1.6, learned from r²SCAN without spin), with D3(BJ) added. From 6 choices of reacting atoms it relaxed 209 poses with the bonds half made, tried to climb from 32 of them to saddles, and drove the bonds from 20 other starts, and found 15 paths, repeats included. The choices were of these sorts: over one Re atom; with the molecule's W brought to a Re atom bonded to nine Re, and its C to a Re atom bonded to nine Re; with only the ligand brought to a Re atom bonded to nine Re. A second learned potential made 175 further searches for saddles and relaxed 200 poses of the adsorbed gas. The path that is given began as the second potential's proposal. 7 of the lowest paths were then tried in DFT. The record gives one that runs downhill from the gas if there is one, and otherwise the lowest, preferring those without side reactions. Each saddle has a negative curvature in DFT, and was followed down on both sides. A lower path, or another reaction altogether, may exist. Any barrier between the gas and the path's start wasn't searched for in DFT.", "zero_point_terms": "They are harmonic, from the vibrations of 15 atoms at and around the reacting bonds, with all the others held. Each is for r²SCAN+rVV10's own states, and needn't suit a method whose value is between others.", "warnings": "The optimiser's points go through the program's interface for dynamics, which can warn of a trajectory's energy whenever the search jumps to an unrelated structure. A real change of electronic state at a given structure shows against its single point, and is then listed as a doubt."}, "known_errors": ["This sort of step missed our check against measurements. Against 10 barriers from the gas to the dissociation of H₂, CH₄ and NH₃ on elemental metals, derived from experiments, r²SCAN+rVV10 was off by 0.34 eV on average (55% of their mean size), and too low in 9. Of 24 differences over 0.3 eV between those cases, r²SCAN+rVV10 had the right sign in 24, and was off by 0.26 eV (35%) on average. Most of the references are for a rigid face, where ours relaxes. That of H₂ on Ru is on the way in from the gas, where ours is a later saddle. No precursor was checked.", "In 97 random steps of this kind, searched with one potential, a second search with twice the tries found a path more than 0.1 eV lower, or one with no barrier, in 16, where barriers averaged 0.9 eV. Three slower ones hadn't ended, and neither search can find a mechanism that wasn't among its routes.", "On our structures, mostly of non-metals, VASP's single points repeated 133 of r²SCAN+rVV10's barriers to 0.008 eV on average (1% of their mean size), and 159 reaction energies to 0.012 eV (1%). A finer k-mesh moved such values by under 0.01 eV on average (under 1%), and by 0.17 eV at most.", "Energies are electronic ones, extrapolated to no smearing, with no zero-point, thermal or entropy terms and no spin–orbit coupling. They hold for this slab and coverage, and the slab's size wasn't varied for this case."], "doubts": ["Some of these results are doubtful; see the notes after them."], "reacting_bonds": {"site_and_mechanism": "with the molecule's W brought to a Re atom bonded to nine Re, and its C to a Re atom bonded to nine Re", "bonds_to_break": ["W65–C66"], "pairs_that_the_search_drew_together": ["W65–Re53", "C66–Re49"]}, "outcome": "One saddle was found on the path.", "values": [{"quantity": "barrier", "definition": "The energy of the saddle less that of the path's start.", "eV": {"r²SCAN+rVV10": 0.01, "rev-vdW-DF2": -0.01, "RPBE": -0.02}, "agreement": "The slab's 2 methods with dispersion lie on both sides of zero, and span 0.02 eV.", "zero_point_term_to_add_eV": {"r²SCAN+rVV10": -0.01}}, {"quantity": "saddle's energy from the gas", "definition": "The energy of the saddle less that of the reactants apart. It's negative where the saddle lies below the gas's level.", "eV": {"r²SCAN+rVV10": -3.65, "rev-vdW-DF2": -2.94, "RPBE": -0.53}, "agreement": "The slab's 2 methods with dispersion agree on the sign, and span 0.71 eV, or 19% of r²SCAN+rVV10's value. RPBE, without dispersion, has the same sign as r²SCAN+rVV10.", "zero_point_term_to_add_eV": {"r²SCAN+rVV10": -0.1}}, {"quantity": "reverse barrier", "definition": "The energy of the saddle less that of the path's end.", "eV": {"r²SCAN+rVV10": 0.87, "rev-vdW-DF2": 0.78, "RPBE": 0.91}, "agreement": "The slab's 2 methods with dispersion span 0.09 eV, or 10% of r²SCAN+rVV10's value.", "zero_point_term_to_add_eV": {"r²SCAN+rVV10": 0.0}}, {"quantity": "adsorption energy", "definition": "The energy of the path's start less that of the reactants apart. It's negative where the gas binds, before it reacts. Only places near the reacting sites were searched.", "eV": {"r²SCAN+rVV10": -3.66, "rev-vdW-DF2": -2.93, "RPBE": -0.5}, "agreement": "The slab's 2 methods with dispersion agree on the sign, and span 0.73 eV, or 20% of r²SCAN+rVV10's value. RPBE, without dispersion, has the same sign as r²SCAN+rVV10.", "zero_point_term_to_add_eV": {"r²SCAN+rVV10": -0.09}}, {"quantity": "reaction energy", "definition": "The energy of the path's end less that of the reactants apart. It's negative where the step releases energy. The product is the minimum in which this path ends, and may not be the lowest.", "eV": null}], "rate_constants": {"about": "log₁₀ of rates in s⁻¹ over one saddle at one site, by harmonic transition-state theory. Each takes its method's energies, and r²SCAN+rVV10's quantum vibrations of the atoms that the zero-point terms cover, with those under 50 cm⁻¹ raised to that. The spread is that of the methods with dispersion. It isn't the whole error, since tunnelling, other paths, anharmonic motion and the other atoms' entropy are left out. None is given where a barrier is too low for the theory, or from a molecule that the method binds by under 3kT. They haven't been checked against measurements, and aren't rates of growth or etching.", "tables": [{"of": "Backwards from the path's end over the saddle.", "rates": [{"celsius": 100, "log10_per_second": {"r²SCAN+rVV10": 0.1, "rev-vdW-DF2": 1.3, "RPBE": -0.5}, "spread_in_decades": 1.2}, {"celsius": 200, "log10_per_second": {"r²SCAN+rVV10": 2.5, "rev-vdW-DF2": 3.4, "RPBE": 2.0}, "spread_in_decades": 0.9}, {"celsius": 300, "log10_per_second": {"r²SCAN+rVV10": 4.0, "rev-vdW-DF2": 4.8, "RPBE": 3.7}, "spread_in_decades": 0.8}, {"celsius": 400, "log10_per_second": {"r²SCAN+rVV10": 5.2, "rev-vdW-DF2": 5.8, "RPBE": 4.9}, "spread_in_decades": 0.6}]}]}, "notes": ["A separate search over sites and conformers found no product of this equation alone that lies more than 0.05 eV below this path's."], "states": {"about": "All of these are r²SCAN+rVV10's, unless a key names another method. An atom's number is its place in the cell, and a bonded neighbour is any atom within about 1.3 times the sum of the covalent radii, which at a saddle can be a mere contact. Energies count from the surface before the step, with any arriving gas far away. An imaginary wavenumber is from DFT's curvature along a direction that the optimiser's model gave, so its size is a lower limit. Stiff vibrations are the harmonic ones above 1300 cm⁻¹, of the atoms around the reacting bonds alone. Where a molecule has no bound empty level, its LUMO is a state of its box. A d band's centre is taken from 10 eV below the Fermi level to 5 eV above. The dipole is the whole cell's, and is positive where its positive end is on top.", "in_order": [{"state": "the surface before the step", "is": "a minimum", "bonded_neighbours_Å": {"Re49": "9 Re at 2.62 to 2.75", "Re53": "9 Re at 2.62 to 2.75"}, "bader_charges_e": {"Re49": -0.08, "Re53": -0.08}, "work_function_eV": 5.12, "d_band_centres_from_the_fermi_level_eV": {"Re49": -0.62, "Re53": -0.62}, "dipole_e_Å": 0.11}, {"state": "the arriving gas", "is": "a molecule of WC₆O₆", "lengths_Å": {"W65–C66": 2.05}, "stiff_vibrations_per_cm": [2039, 2039, 2040, 2065, 2066, 2168], "bonded_neighbours_Å": {"W65": "C76 2.05, C68 2.05, C72 2.05, C70 2.05, C74 2.05, C66 2.05", "C66": "O67 1.14, W65 2.05"}, "bader_charges_e": {"W65": 1.63, "C66": 0.9}, "homo_lumo_gap_eV": {"r²SCAN+rVV10": 3.86}}, {"state": "the path's start", "is": "a minimum", "energy_eV": -3.66, "lengths_Å": {"W65–C66": 2.22, "W65–Re53": 2.91, "C66–Re49": 2.23}, "stiff_vibrations_per_cm": [1380, 1412, 2042, 2057, 2101], "bonded_neighbours_Å": {"Re49": "C66 2.23, O67 2.35, 9 Re at 2.65 to 2.87", "Re53": "C68 2.09, 9 Re at 2.65 to 2.82, W65 2.91", "W65": "C72 2.02, C76 2.02, C74 2.03, C68 2.17, C66 2.22, C70 2.23, Re52 2.88, Re53 2.91, Re56 3.00", "C66": "O67 1.29, Re52 2.01, Re49 2.23, Re64 2.60, W65 2.22"}, "bader_charges_e": {"Re49": 0.14, "Re53": 0.14, "W65": 1.51, "C66": 0.08, "sum over the atoms from the gas": -2.14}, "work_function_eV": 5.19, "dipole_e_Å": 0.07, "other_bonds_since_the_reactants": "Re49–O67, Re51–C70, Re51–O71, Re52–W65, Re52–C66, Re53–C68, Re56–W65, Re56–C70 and 4 more formed"}, {"state": "the saddle", "is": "a saddle", "energy_eV": -3.65, "lengths_Å": {"W65–C66": 2.27, "W65–Re53": 2.89, "C66–Re49": 2.27}, "imaginary_wavenumber_per_cm": 51, "stiff_vibrations_per_cm": [1329, 1386, 1415, 2036, 2057, 2100], "bonded_neighbours_Å": {"Re49": "C66 2.27, 9 Re at 2.65 to 2.84", "Re53": "C68 2.09, 9 Re at 2.65 to 2.82, W65 2.89", "W65": "C76 2.02, C72 2.02, C74 2.03, C68 2.17, C70 2.23, C66 2.27, Re52 2.87, Re53 2.89, Re56 3.02", "C66": "O67 1.27, Re52 2.02, Re49 2.27, Re64 2.51, W65 2.27"}, "bader_charges_e": {"Re49": 0.1, "Re53": 0.12, "W65": 1.51, "C66": 0.13, "sum over the atoms from the gas": -2.09}, "work_function_eV": 5.22, "dipole_e_Å": 0.05, "other_bonds_since_the_reactants": "Re51–C70, Re51–O71, Re52–W65, Re52–C66, Re53–C68, Re56–W65, Re56–C70, Re57–C68 and 3 more formed"}, {"state": "the path's end", "is": "a minimum", "energy_eV": -4.52, "lengths_Å": {"W65–C66": 3.81, "W65–Re53": 2.7, "C66–Re49": 1.94}, "stiff_vibrations_per_cm": [1381, 1395, 1831, 2041, 2048, 2093], "bonded_neighbours_Å": {"Re49": "C66 1.94, 9 Re at 2.73 to 2.84, W65 3.21", "Re53": "C68 2.29, 9 Re at 2.62 to 2.93, W65 2.70", "W65": "C76 2.03, C74 2.06, C72 2.06, C70 2.14, C68 2.15, Re52 2.70, Re53 2.70, Re56 3.01, Re49 3.21", "C66": "O67 1.18, Re49 1.94, Re61 2.51, Re50 2.61"}, "bader_charges_e": {"Re49": 0.16, "Re53": 0.03, "W65": 1.39, "C66": 0.59, "sum over the atoms from the gas": -1.91}, "work_function_eV": 5.34, "dipole_e_Å": -0.02, "other_bonds_since_the_reactants": "Re49–W65, Re50–C66, Re51–C70, Re51–O71, Re52–W65, Re52–C70, Re53–C68, Re56–W65 and 5 more formed"}]}, "structures": {"about": "Positions in Å of the reacting groups and the atoms that hold them, with the vacuum along +z. The slab is periodic in its plane, so two bonded atoms may be printed a cell apart. The minima and saddles are r²SCAN+rVV10's.", "the path's start": "Re49 1.35 0.85 12.67; Re50 5.52 -6.35 12.57; Re51 4.12 -4.03 12.65; Re52 2.77 -1.64 12.65; Re53 4.11 0.84 12.70; Re56 5.53 -1.60 12.77; Re57 6.92 0.81 12.68; Re61 -1.39 0.80 12.56; Re64 -0.03 -1.59 12.69; W65 3.91 -0.74 15.13; C66 1.90 -0.69 14.19; O67 0.68 -0.43 14.52; C68 5.39 0.62 14.34; O69 6.44 1.17 14.76; C70 4.72 -2.66 14.34; O71 4.66 -3.83 14.78; C72 2.98 0.72 16.18; O73 2.45 1.56 16.75; C74 3.00 -2.13 16.31; O75 2.51 -2.94 16.94; C76 5.39 -0.79 16.52; O77 6.23 -0.82 17.29", "the saddle": "Re49 1.38 0.85 12.64; Re50 5.52 -6.35 12.58; Re51 4.12 -4.03 12.65; Re52 2.76 -1.63 12.65; Re53 4.11 0.84 12.68; Re56 5.52 -1.60 12.77; Re57 6.92 0.81 12.68; Re61 -1.38 0.80 12.57; Re64 -0.04 -1.59 12.69; W65 3.86 -0.69 15.12; C66 1.79 -0.76 14.19; O67 0.60 -0.63 14.61; C68 5.37 0.65 14.34; O69 6.43 1.18 14.77; C70 4.64 -2.63 14.34; O71 4.57 -3.79 14.79; C72 2.92 0.78 16.13; O73 2.37 1.62 16.69; C74 2.94 -2.05 16.33; O75 2.45 -2.84 16.99; C76 5.33 -0.75 16.51; O77 6.16 -0.79 17.28", "the path's end": "Re49 1.42 0.77 12.89; Re50 5.53 -6.33 12.59; Re51 4.12 -4.01 12.65; Re52 2.67 -1.65 12.61; Re53 4.14 0.89 12.61; Re56 5.51 -1.59 12.80; Re57 6.91 0.82 12.65; Re61 -1.39 0.76 12.60; Re64 0.00 -1.60 12.58; W65 3.61 -0.50 14.87; C66 0.30 1.31 14.37; O67 -0.31 1.59 15.34; C68 5.55 0.19 14.26; O69 6.56 0.71 14.80; C70 3.97 -2.53 14.27; O71 4.04 -3.66 14.80; C72 3.31 1.34 15.74; O73 3.18 2.36 16.25; C74 1.86 -1.13 15.75; O75 0.91 -1.51 16.26; C76 4.67 -1.12 16.48; O77 5.30 -1.49 17.36"}, "notes_on_the_results": {"doubts": ["Another proposed path, which might be lower, came to nothing in DFT. It reacted in another way first.", "One of the potential's lowest adsorbed complexes reacted as DFT relaxed it, by this step or another, so there may be a way with no barrier, or a deeper well before the saddle."]}, "run_times": ["search for the step's paths with the learned potential PET-MAD and D3(BJ) (77 atoms): 3,974 s on 16 vCPUs (AMD EPYC).", "first guesses at the step's saddles with the learned potential PET-MAD and D3(BJ) (77 atoms): 486 s on 16 vCPUs (AMD EPYC).", "searches for saddles and their ends with a learned potential, and not DFT, 3 runs (77 atoms): 26 to 464 s each on one shared H100.", "turning groups about their bonds, with no energies: 2 s on 4 vCPUs (Intel Xeon).", "relaxations with a learned potential, and not DFT, 2 runs (77 atoms): 31 to 43 s each on one shared H100.", "checks of the proposed structures with the learned potential PET-MAD and D3(BJ), 2 runs (77 atoms): 29 to 156 s each on 8 vCPUs (AMD EPYC, Intel Xeon).", "r²SCAN+rVV10 relaxation in our DFT code, with the learned potential PET-MAD choosing the steps, 9 runs (64 to 77 atoms): 92 to 1,734 s each on 16 vCPUs (AMD EPYC, Intel Xeon).", "r²SCAN+rVV10 single point in our DFT code, with a search for lower electronic states, 12 runs (64 to 77 atoms): 513 to 1,116 s each on 16 vCPUs (AMD EPYC, AMD EPYC 9755, Intel Xeon, Intel Xeon 6975P-C).", "r²SCAN+rVV10 relaxation of a molecule in our DFT code, with the learned potential PET-MAD choosing the steps, 2 runs (13 atoms): 105 to 215 s each on 8 vCPUs (AMD EPYC).", "r²SCAN+rVV10 single point of a molecule in our DFT code, with a search for lower electronic states (13 atoms): 50 s on 8 vCPUs (AMD EPYC).", "r²SCAN+rVV10 search for saddles and their ends in our DFT code, with the learned potential PET-MAD choosing the steps, 4 runs (77 atoms): 1,814 to 44,212 s each on 16 vCPUs (Intel Xeon).", "search for the lowest product with the learned potential PET-MAD and D3(BJ) (77 atoms): 219 s on 16 vCPUs (AMD EPYC).", "rev-vdW-DF2 single point of a molecule in our DFT code, with a search for lower electronic states (13 atoms): 41 s on 8 vCPUs (AMD EPYC).", "RPBE single point of a molecule in our DFT code, with a search for lower electronic states (13 atoms): 24 s on 8 vCPUs (AMD EPYC).", "rev-vdW-DF2 single point in our DFT code, with a search for lower electronic states (64 atoms): 295 s on 16 vCPUs (AMD EPYC).", "RPBE single point in our DFT code, with a search for lower electronic states (64 atoms): 243 s on 16 vCPUs (AMD EPYC).", "rev-vdW-DF2 single points on 3 structures in our DFT code, with a search for lower electronic states (77 atoms): 2,125 s on 16 vCPUs (AMD EPYC 9755).", "RPBE single points on 3 structures in our DFT code, with a search for lower electronic states (77 atoms): 926 s on 16 vCPUs (AMD EPYC).", "r²SCAN+rVV10 force constants by finite differences in our DFT code, 4 runs (64 to 77 atoms): 440 to 5,848 s each on 16 vCPUs (AMD EPYC, AMD EPYC 9755, Intel Xeon, Intel Xeon 6975P-C).", "r²SCAN+rVV10 force constants by finite differences in our DFT code (13 atoms): 570 s on 8 vCPUs (AMD EPYC)."]}